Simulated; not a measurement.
{"formula": "LaNiSb2", "space_group": "P4/nmm", "property": "relaxed structure and formation energy", "method": {"name": "r²SCAN", "program": "dft", "known_error": "On compounds other than oxides and halides in our tests, it missed measured formation enthalpies by 0.06 eV per atom and volumes by 1.6% on average."}, "notes": ["A learned potential took the relaxation's first steps, and DFT finished it. No distortion of lower symmetry was looked for, except any that an order of spins or orbitals brings, so the crystal may be unstable against one.", "The values with spin–orbit coupling rest on a further run, with no atom moved. All the others leave it out.", "The hull is built from a list of measured and predicted phases of these elements, in the same method. Most of those were relaxed by a learned potential and then loosely by DFT, which in a few left the potential's cell as it was.", "In our tests the cohesive energies of 22 transition metals missed by 0.4 eV per atom on average, and a compound carries its elements' errors in proportion.", "The states at the Fermi level are averaged over about 0.1 eV.", "A label such as Sb1 counts that element's sites, in the structure's order.", "The formation energy is relative to double hcp La, ferromagnetic fcc Ni and rhombohedral Sb.", "Our list of phases has no other structure of this formula, so none was compared."], "structure": {"origin_choice": 2, "cell": {"a": 4.422, "c": 10.087}, "sites": [["La", "2c", 0.25, 0.25, 0.2426], ["Ni", "2a", 0.75, 0.25, 0], ["Sb", "2b", 0.75, 0.25, 0.5], ["Sb", "2c", 0.25, 0.25, 0.8764]], "relaxed_in": "r²SCAN", "before_relaxation": {"source": "a calculated one from the Materials Project", "space_group": "P4/nmm", "origin_choice": 2, "cell": {"a": 4.428, "c": 10.054}, "sites": [["La", "2c", 0.25, 0.25, 0.2429], ["Ni", "2a", 0.75, 0.25, 0], ["Sb", "2b", 0.75, 0.25, 0.5], ["Sb", "2c", 0.25, 0.25, 0.8765]]}}, "values": {"formation_energy_eV_per_atom": -0.851, "energy_above_hull_meV_per_atom": 43, "cohesive_energy_eV_per_atom": 4.27, "band_gap_eV": 0.0, "states_at_fermi_level_per_eV_per_atom": 0.66, "unenhanced_sommerfeld_coefficient_mJ_per_K2_per_mol_of_atoms": 1.57, "density_g_per_cm3": 7.43, "volume_Å3_per_atom": 24.65, "magnetic_order": "none", "formation_energy_with_spin_orbit_eV_per_atom": -0.852, "band_gap_with_spin_orbit_eV": 0.0, "states_at_fermi_level_with_spin_orbit_per_eV_per_atom": 0.67, "dimensions_of_bonding": 3, "is_polar": false, "nearest_neighbours_Å": {"Ni–Sb": 2.54, "Sb–Sb": 3.13, "La–Ni": 3.3}, "neighbours": {"La": "4 Ni at 3.30 Å and 8 Sb (4 at 3.35 and 4 at 3.41 Å) [1 more Sb at 3.69 Å]", "Ni": "4 Sb at 2.54 Å, 4 Ni at 3.13 Å and 4 La at 3.30 Å", "Sb1": "4 Sb at 3.13 Å and 4 La at 3.41 Å", "Sb2": "4 Ni at 2.54 Å and 4 La at 3.35 Å [1 more La at 3.69 Å]"}, "lowest_mixture_of_other_formulas": [{"formula": "LaSb", "space_group": "Fm-3m", "share_of_atoms": 0.5, "formation_energy_eV_per_atom": -1.534, "structure_is_from": "the Materials Project"}, {"formula": "NiSb", "space_group": "P6_3/mmc", "share_of_atoms": 0.5, "formation_energy_eV_per_atom": -0.255, "structure_is_from": "the Materials Project"}], "energy_above_that_mixture_meV_per_atom": 43}, "notes_on_the_results": {"notes": ["The relaxed crystal is itself among the listed phases, one from the Materials Project, and the Materials Project or the COD lists a sample in its space group.", "No lower state came from starting with parallel or opposed spins."]}, "run_times": {"relaxation_and_ground_state": ["r²SCAN single point, 11 runs: from 5 s (8 atoms, 192 k-points, light settings) to 63 s (16 atoms, 98 k-points, spin-polarised, light settings) on 4 vCPUs, summing to 5.5 min.", "r²SCAN single point (16 atoms, 96 k-points, spin-polarised, light settings): 21 s on 16 vCPUs (AMD EPYC).", "r²SCAN relaxation (8 atoms, 196 k-points, 6 steps): 92 s on 4 vCPUs (Intel Xeon Platinum 8488C).", "r²SCAN single point with band energies (8 atoms, 256 k-points, bands at 115 k-points): 91 s on 4 vCPUs (AMD EPYC 7R43).", "r²SCAN single point with density of states (8 atoms, 147 k-points, 1,176-point k-mesh for the density of states): 31 s on 4 vCPUs (Intel Xeon 6975P-C).", "r²SCAN+SOC single point with density of states (8 atoms, 147 k-points, 1,176-point k-mesh for the density of states): 6.6 min on 4 vCPUs (Intel Xeon 6975P-C).", "Together these used 68 vCPU-minutes."]}}